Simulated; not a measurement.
{"title": "Infrared bands of the groups that end Si(100)-(2×1), with one OH and one H on each dimer, and every OH on the same side of the row", "sort": "a face's ending", "surface": "Si(100)-(2×1), with one OH and one H on each dimer, and every OH on the same side of the row", "series": [{"series": "faces that are ended with OH", "what_changes": "the surface", "here": "Si(100)-(2×1), with one OH and one H on each dimer, and every OH on the same side of the row"}], "method": {"structures": "The slab was cut from the bulk crystal, with 7 atomic layers and an H-capped back. The lowest 2 layers and their H are held. The best arrangements from annealing with the learned potential PET-MAD-S were at most 0.01 eV lower in DFT. r²SCAN+rVV10 in our DFT code relaxed the slab. The periodic cell is 10.87 by 10.87 Å at 90°, with about 10 Å of vacuum along z. For this record each method relaxed all but the 32 held atoms again, in that same cell, by our quasi-Newton optimiser on VASP's forces, to 0.015 eV/Å unless a doubt says otherwise.", "dft": "Plane-wave PAW DFT in VASP 6.6.1, with a cutoff of 520 eV, a 2×2 mesh of k-points shifted from Γ by 0.5 and 0.5 of a step, Gaussian smearing of 0.01 eV, a dipole correction, and no spin unless a note says so. A value is r²SCAN+rVV10's unless it names another method.", "vibrations": "Each method's force constants are from central differences of its forces, at ±0.03 Å, or ±0.015 Å for an H on C, N, O, F or another H. Only the atoms whose positions are listed move: the top's ending groups, and usually the atoms that hold them. The others are held in place, and atoms that a translation of the slab relates share their constants.", "bands": "A band gathers nearby modes with one assignment, and gives their summed intensity and their mean wavenumber, weighted by the intensities of r²SCAN+rVV10's modes. Another method's modes, and those with every moving H replaced by D, are matched by overlap, and left out where that is poor. Modes under 300 cm⁻¹ aren't given, nor the slab's own, nor most that are dark because like groups move out of phase. A band's coupling is the kinetic energy that the held neighbours would have as free masses, as a share of its own. It's stated from 4%, where the band is less sure, and the band is left out from 8%, or from 30% for a ligand's own motion. Some that are given still lie among the slab's own phonons, and would mix with them.", "assignments": "Our code makes the assignments, by each bond's share of the potential energy and the bends' kinetic energies. Shares are rough for bends, and for bonds in a ring or a bridge, so a name with a share under half is unsure too. “On” lists a group's bonded neighbours, and a dash says nothing of a bond's order. A force constant is the Cartesian one between the bond's two atoms, along the bond, and not a valence one.", "intensities": "An intensity is the usual double-harmonic one, per mole of cells, for only the named directions of the field. The normal one is from the slope of the whole cell's dipole, so it includes the slab's screening, and is that for a field in the vacuum. That slope is found from the forces in fields of ±0.1 V/Å. The in-plane one sums both directions, from PBEsol's Born charges by perturbation theory, with no dipole correction. These are rough on so few k-points, and what their sum misses zero by is taken off the slab's own heavy atoms. ", "anharmonicity": "“With anharmonicity” is an estimate for stretches of H, which takes each bond as a Morse oscillator whose exponent is from DFT's forces at ±0.06 Å, with one exponent for all of a carbon's H. It's rough for hydrogen-bonded groups."}, "known_errors": ["Against 31 measured bands of groups on semiconductors, r²SCAN+rVV10's wavenumbers (with anharmonicity for stretches of H, and otherwise harmonic) are a median 0.6% off, or 12 cm⁻¹, with 12 too high. 30 are within 6%, and the worst is 7% off. Of 23 differences of 20 cm⁻¹ or more between like bands, 23 have the right sign, and their median error is 30%. That passed our marks, which were a median of 2.5%, nine in ten within 6%, four signs in five, and differences to 50%.", "Intensities weren't checked on surfaces. In 21 measured bands of 8 small gases, r²SCAN+rVV10's are a median 18% off, and lie between 0.7 and 1.6 times the measured ones, which are themselves unsure by 10 to 20%.", "On 10 structures, letting one more shell of atoms move moved the bands above 1200 cm⁻¹ by a median of under 0.1% (at most 0.9%), and moved or split the lower ones by a median 0.7% (at most 7.4%). The former's intensities of over 10 km/mol changed by a median of under 1% (at most 87%).", "On 10 structures, a cutoff of 800 eV with finer grids (or on a metal a finer k-mesh and semicore shells) moved the bands above 1200 cm⁻¹ by a median 0.4% (at most 0.9%), and moved or split the lower ones by a median 0.2% (at most 2.1%). The former's intensities of over 10 km/mol changed by a median 3% (at most 25%).", "Wavenumbers are unscaled, and are for this one structure at rest, with its periodic images moving in phase. Overtones, Fermi resonances, line widths, temperature, other conformers and sites, and coupling to groups that are held are all left out."], "on_this_surface": {"moving_atoms": "Si₈H₈O₄", "modes_given": "24 of 60", "bands": [{"assignment": "O–H stretch of OH on Si", "at": "O73 O75 O81 O83", "modes": 4, "harmonic_per_cm": {"r²SCAN+rVV10": 3782, "rev-vdW-DF2": 3650, "PBEsol": 3675}, "with_anharmonicity_per_cm": 3593, "harmonic_with_D_per_cm": 2754, "normal_intensity_km_per_mol": {"r²SCAN+rVV10": 81, "rev-vdW-DF2": 68, "PBEsol": 75}, "in_plane_intensity_km_per_mol": {"PBEsol": 280}, "bond_Å": {"r²SCAN+rVV10": 0.963, "rev-vdW-DF2": 0.974, "PBEsol": 0.974}, "force_constant_eV_per_Å2": 49.2}, {"assignment": "Si–H stretch of SiH on three Si", "at": "Si51 Si52 Si53 Si54", "modes": 4, "harmonic_per_cm": {"r²SCAN+rVV10": 2152, "rev-vdW-DF2": 2077, "PBEsol": 2092}, "range_per_cm": [2146, 2152], "with_anharmonicity_per_cm": 2070, "harmonic_with_D_per_cm": 1548, "normal_intensity_km_per_mol": {"r²SCAN+rVV10": 79, "rev-vdW-DF2": 73, "PBEsol": 59}, "in_plane_intensity_km_per_mol": {"PBEsol": 77}, "bond_Å": {"r²SCAN+rVV10": 1.494, "rev-vdW-DF2": 1.507, "PBEsol": 1.507}, "force_constant_eV_per_Å2": 15.9}, {"assignment": "bend of OH on Si", "at": "O73 O75 O81 O83", "share_percent": 70, "mixed_with": "Si–O stretch of OH on Si (17%); motion of the slab's own bonds (13%)", "modes": 4, "harmonic_per_cm": {"r²SCAN+rVV10": 915, "rev-vdW-DF2": 897, "PBEsol": 890}, "range_per_cm": [890, 915], "harmonic_with_D_per_cm": 669, "normal_intensity_km_per_mol": {"r²SCAN+rVV10": 66, "rev-vdW-DF2": 79, "PBEsol": 56}, "in_plane_intensity_km_per_mol": {"PBEsol": 450}}, {"assignment": "Si–O stretch of OH on Si", "at": "O73 O75 O81 O83", "mixed_with": "motion of the slab's own bonds (13%)", "modes": 4, "harmonic_per_cm": {"r²SCAN+rVV10": 829, "rev-vdW-DF2": 794, "PBEsol": 808}, "range_per_cm": [800, 829], "harmonic_with_D_per_cm": 837, "normal_intensity_km_per_mol": {"r²SCAN+rVV10": 260, "rev-vdW-DF2": 220, "PBEsol": 250}, "in_plane_intensity_km_per_mol": {"PBEsol": 310}, "bond_Å": {"r²SCAN+rVV10": 1.667, "rev-vdW-DF2": 1.685, "PBEsol": 1.677}, "force_constant_eV_per_Å2": 23.5}, {"assignment": "bend of SiH on three Si", "at": "Si51 Si52 Si53 Si54", "modes": 8, "harmonic_per_cm": {"r²SCAN+rVV10": 614, "rev-vdW-DF2": 585, "PBEsol": 576}, "range_per_cm": [598, 627], "harmonic_with_D_per_cm": 454, "normal_intensity_km_per_mol": {"r²SCAN+rVV10": 3.7, "rev-vdW-DF2": 3.7, "PBEsol": 2.5}, "in_plane_intensity_km_per_mol": {"PBEsol": 2200}}], "agreement": "rev-vdW-DF2's wavenumbers lie a mean 3.6% below r²SCAN+rVV10's, and it agrees on the order of 1 of 1 pair of bands 20 to 200 cm⁻¹ apart. PBEsol's wavenumbers lie a mean 3.4% below r²SCAN+rVV10's, and it agrees on the order of 1 of 1 pair of bands 20 to 200 cm⁻¹ apart.", "positions_Å": "Si49 3.21 4.92 13.69; Si50 5.93 7.64 13.69; Si51 2.22 0.50 13.68; Si52 4.94 3.22 13.68; Si53 7.65 5.94 13.68; Si54 10.37 8.66 13.68; Si55 8.65 10.36 13.69; Si56 0.50 2.21 13.69; O73 2.68 5.30 15.22; H74 3.22 5.92 15.72; O75 5.41 8.03 15.22; H76 5.95 8.67 15.70; H77 2.58 0.14 15.09; H78 5.30 2.86 15.09; H79 8.02 5.57 15.09; H80 10.73 8.29 15.09; O81 8.11 10.74 15.22; H82 8.66 11.36 15.72; O83 -0.03 2.59 15.22; H84 0.52 3.23 15.71"}, "run_times": ["r²SCAN+rVV10 relaxation in VASP, after a rough warm-up in PBEsol (84 atoms): 654 s on 32 vCPUs (AMD EPYC).", "r²SCAN+rVV10 force constants and dipole derivatives by finite differences in VASP, after a rough warm-up in PBEsol, 3 runs (84 atoms): 2,730 to 7,112 s each on 32 vCPUs (AMD EPYC, Intel Xeon).", "r²SCAN+rVV10 forces in two fields along the normal in VASP, after a rough warm-up in PBEsol (84 atoms): 412 s on 32 vCPUs (AMD EPYC).", "rev-vdW-DF2 relaxation in VASP, after a rough warm-up in PBEsol (84 atoms): 532 s on 16 vCPUs (AMD EPYC).", "rev-vdW-DF2 force constants and dipole derivatives by finite differences in VASP, after a rough warm-up in PBEsol, 2 runs (84 atoms): 3,882 to 4,441 s each on 16 vCPUs (Intel Xeon).", "rev-vdW-DF2 forces in two fields along the normal in VASP, after a rough warm-up in PBEsol (84 atoms): 497 s on 16 vCPUs (AMD EPYC).", "PBEsol relaxation in VASP, after a rough warm-up in PBEsol (84 atoms): 304 s on 16 vCPUs (AMD EPYC).", "PBEsol force constants and dipole derivatives by finite differences in VASP, after a rough warm-up in PBEsol, 2 runs (84 atoms): 2,041 to 2,070 s each on 16 vCPUs (Intel Xeon).", "PBEsol Born charges by perturbation theory in VASP, after a rough warm-up in PBEsol (84 atoms): 2,188 s on 16 vCPUs (AMD EPYC).", "PBEsol forces in two fields along the normal in VASP, after a rough warm-up in PBEsol (84 atoms): 323 s on 16 vCPUs (AMD EPYC)."]}